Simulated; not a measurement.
{"property": "capture of carriers at a defect's level", "host": "rhombohedral LaAlO₃", "formula": "LaAlO3", "space_group": "R-3c", "defect": "Sb on a site of Al", "symbol": "Sb_Al", "level": "(+2/+1)", "series": ["Capture at the levels of Sb_Al in rhombohedral LaAlO₃", "Capture at the (+2/+1) level of Sb_Al in rhombohedral LaAlO₃, alone and with a neighbouring defect", "Capture at the (+2/+1) level of defects on a site of Al in rhombohedral LaAlO₃", "Capture at the (+2/+1) level of Sb on a cation's site, in several hosts"], "method": "Every value is calculated by DFT, and not measured, in our plane-wave PAW DFT code. Each is under its method's name: the screened hybrid HSE06; DD-r²SCAN, which is r²SCAN with a share of 1/ε∞ = 0.226 of unscreened exact exchange; the middle-range hybrid HISS; or plain r²SCAN, whose gap is too narrow. The cell has 160 sites, on r²SCAN's lattice, with one mean-value k-point and smooth cutoffs centred on 510 eV (HSE06 and HISS) and 540 eV (DD-r²SCAN and r²SCAN). Each charge's start came from a search of many sites, shapes and spins in r²SCAN and HSE06. HSE06 relaxed those starts. To find two states that a downhill path joins, one charge's structure is then given the other charge and relaxed. Each method relaxed both states at those spins, and followed each along the line through the minima, with closed shells kept unpolarised. Lower electronic states were searched for at both minima's structures, and not at the other points. The points take a looser SCF tolerance than the default, which moved a test's energy by under 0.2 meV. Where the carrier leaves its orbital on the defect, the difference of the two curves is extended as a straight line. Levels have Kumagai and Oba's correction (Phys. Rev. B 89, 195205), and count from that method's own band edges. The ions beyond the cell are added, as a second vibration that a point charge displaces, to the relaxation energies, Huang–Rhys factors, light, barriers and cross-sections. Cross-sections follow Alkauskas, Yan and Van de Walle (Phys. Rev. B 90, 075202), on each method's anharmonic curves. All take HSE06's electron–phonon coupling with the bands within 26 meV of the edge, uncorrected for the cell's charge, and a point charge's Sommerfeld factor at HSE06's harmonic mean mass. That analysis is by our own code. There is no spin–orbit coupling, dispersion term, vibrational entropy or narrowing of the gap by vibrations.", "lab_check": {"result": "This kind missed most of the marks that were set before it was compared with measurements. Only its levels passed. The figures are HSE06's, mostly for Si, Ge and GaN, and no gate oxide or silicon nitride was checked.", "levels": "Passed in HSE06 and DD-r²SCAN, and missed in the other two. 55 of 57 were found, and missed by 0.13 eV on average (10% of the gap), and by up to 0.67. DD-r²SCAN's missed by 0.13, HISS's by 0.18 and r²SCAN's by 0.28. Differences within a host missed by 0.14 eV, which is 90% of their mean size, though those over 0.2 eV had the right sign in 93% of pairs. The only three in oxides (Ga₂O₃ and ZnO) were all about 0.4 eV too shallow (34 to 71% of their depth). HSE06's gaps of GaN and AlN are 8% too narrow, and the other hybrids' 5 to 16% too wide. Oxides' gaps may be further off.", "relaxation_energies": "Missed. 20 were too large by 0.17 eV on average (53% of the measured mean), as an offset and not a factor, and the other hybrids' were larger still. In GaN about 0.07 eV of that comes from how the measured ones are defined. Changes within a host were good to 28%, and those over 0.1 eV had the right sign in 96% of pairs. Ten phonon energies were 37% too low, largely as they leave out the ions beyond the cell.", "light": "Missed. All 16 energies were too low, by 0.45 eV on average (17%; DD-r²SCAN's missed by 12% and HISS's by 11%) and by up to 1.3 in ZnO, though changes over 0.2 eV within a host all had the right sign. Ten widths in GaN were within 11% on average, but their order was unreliable.", "cross_sections": "Missed badly. 30 of 44 got a value. The 16 that release under three times their relaxation energy were off by a median factor of 10, and by up to 10⁵. The other 14 were off by a median factor of about 6,000, and by up to 10¹⁰ or more, nearly all too low, as were all 7 at attractive centres.", "barriers": "Missed. The cross-sections' own had a value for only 11, which missed by 0.02 eV on average, or as much as their size. Of the 16 classical barriers on the curves, 8 were under 0.1 eV, and the rest were 0.12 to 2.3 eV. So a high barrier or a small cross-section here doesn't show that the real capture is slow."}, "known_error": "A random sample, of 69 levels of 25 defects, was repeated in HSE06 in a cell about twice as large, at one k-point. In gaps over 2 eV the levels moved by 0.3% of the gap on average, the relaxation energies by 1.5% of their mean and the barriers by 5% of theirs. In narrower gaps those were 1.3%, 7% and 27%, the last mostly in a few cases. Cross-sections typically moved under twofold, but at worst by over 10⁵ (in Ge). By the later, fuller set of those repeats, about one in nine distances between the minima, and one in seven Huang–Rhys factors, moved by 10% or more. Searching 26 crossings in all coordinates changed their barriers by about 20% of their mean, and lowered 5 by over 0.1 eV. In a small cell, VASP's HSE06 repeated 172 sums of the two relaxation energies to 0.3% of their mean in the wider gaps, and to 0.5% in the narrower. In one more it ended in another electronic state, and was 55% higher. A barrier that rests on an extended curve is rough. Searching 47 defects again, with three times the random moves, found a state that was over 0.1 eV lower at 5 of their 154 stable charges (3%), all in oxides.", "definitions": "Q is the mass-weighted distance along the straight line from the higher charge's minimum (x = 0) to the lower's (x = 1). A charge's relaxation energy is its energy at the other's structure above its own minimum. Its phonon energy is from the cell's curvature along Q about that minimum, and its Huang–Rhys factor counts the phonons in its relaxation. A barrier on the curves is the least classical energy at which the two states meet, with the carrier at its band's edge. Tunnelling or a crossing off the line can make a real activation energy far lower, and a repulsive centre's field adds to it. Marcus's is (released − λ)²/4λ, for the mean relaxation energy λ, where the two are within twofold. A capture is inverted if it releases more than the final charge's relaxation energy. Light's energies are vertical ones, between the level and that band's edge. They're given where they lie in the gap and both charges keep the carrier on the defect, and don't show that it glows. A width is at half height, for a Gaussian. It takes one vibration along the line for all those in the cell, and so is narrower than they would give wherever soft and stiff ones both take part. A cross-section is for direct capture by many phonons alone, into one final structure, and is the coefficient over √(3kT/m), with the density-of-states mass. It leaves out capture through excited or hydrogen-like states, other vibrations, Auger capture and light, so a real one can be far larger. The carrier is taken to be in its band, though many oxides trap holes by themselves. A host's atom between the sites, with an empty site beside it, has sometimes just swung aside by about 1 Å, with its bonds whole. A small v is a vacancy.", "notes_with_values_in_HSE06_unless_they_name_another_method": ["Some of these results are doubtful; see the notes after them."], "band_gap_eV": {"HSE06": 5.47, "DD-r²SCAN": 6.24, "HISS": 6.16, "r²SCAN": 4.39}, "level_above_valence_band_eV": {"HSE06": 4.91, "DD-r²SCAN": 5.61, "HISS": 5.82, "r²SCAN": 4.16}, "distance_between_the_minima_u½Å": {"HSE06": 1.6, "DD-r²SCAN": 1.63, "HISS": 1.62, "r²SCAN": 1.63}, "longest_move_of_an_atom_Å": {"HSE06": 0.11, "DD-r²SCAN": 0.12, "HISS": 0.12, "r²SCAN": 0.11}, "part_of_each_relaxation_energy_from_ions_beyond_the_cell_eV": 0.33, "states": [{"charge": 2, "net_spin_μB": 0, "structure_in_HSE06": "One Sb lies on a 6-fold site of Al, with 6 O at 1.94 Å.", "relaxation_energy_eV": {"HSE06": 1.64, "DD-r²SCAN": 1.73, "HISS": 1.81, "r²SCAN": 1.57}, "phonon_energy_meV": {"HSE06": 69, "DD-r²SCAN": 70, "HISS": 72, "r²SCAN": 66}, "Huang_Rhys_factor": {"HSE06": 23.0, "DD-r²SCAN": 24.0, "HISS": 25.0, "r²SCAN": 23.0}}, {"charge": 1, "net_spin_μB": 1, "structure_in_HSE06": "One Sb lies on a 6-fold site of Al, with 6 O at 2.05 Å.", "relaxation_is_a_rough_one_from_an_extended_curve_in": "HSE06, DD-r²SCAN, HISS and r²SCAN", "relaxation_energy_eV": {"HSE06": 1.66, "DD-r²SCAN": 1.75, "HISS": 1.83, "r²SCAN": 1.51}, "phonon_energy_meV": {"HSE06": 65, "DD-r²SCAN": 66, "HISS": 68, "r²SCAN": 62}, "Huang_Rhys_factor": {"HSE06": 25.0, "DD-r²SCAN": 26.0, "HISS": 26.0, "r²SCAN": 23.0}}], "electron_capture": {"reaction": "Sb_Al(+2) + e⁻ → Sb_Al(+1)", "centre": "attractive", "energy_released_eV": {"HSE06": 0.56, "DD-r²SCAN": 0.63, "HISS": 0.34, "r²SCAN": 0.23}, "barrier_rests_on_an_extended_curve_in": "HSE06, DD-r²SCAN, HISS and r²SCAN", "Marcus's_barrier_eV": {"HSE06": 0.18, "DD-r²SCAN": 0.18, "HISS": 0.3, "r²SCAN": 0.28}, "absorbed_light_that_frees_the_carrier_eV": {"HSE06": 2.2, "DD-r²SCAN": 2.37, "HISS": 2.15, "r²SCAN": 1.8}, "doubts_on_the_cross_section": "The coupling along the line is very weak, as it is where symmetry forbids it, so other vibrations, or a band just past the edge, may carry the capture. An attractive centre often captures much faster through its hydrogen-like states.", "direct_multiphonon_cross_section_at_300_K_cm²": {"HSE06": 4.9e-20, "DD-r²SCAN": 5.8e-20, "HISS": 7.6e-22, "r²SCAN": 1.3e-21}, "its_range_among_the_hybrids_in_decades": 1.9, "in_HSE06": {"coupling_eV_per_u½Å": 0.0009, "coupling_taken_at": "Sb_Al(+1)", "Sommerfeld_factor_at_300_K": 9.0, "coefficient_at_300_K_cm³_per_s": 7.6e-13, "cross_section_cm²": {"150 K": 3.2e-20, "450 K": 1e-19}, "its_activation_energy_near_300_K_eV": 0.04}}, "hole_capture": {"reaction": "Sb_Al(+1) + h⁺ → Sb_Al(+2)", "centre": "repulsive", "energy_released_eV": {"HSE06": 4.91, "DD-r²SCAN": 5.61, "HISS": 5.82, "r²SCAN": 4.16}, "barrier_on_the_curves_eV": {"DD-r²SCAN": "over 2.5", "HISS": "over 2.5"}, "Marcus's_barrier_eV": {"HSE06": 1.61, "DD-r²SCAN": 2.15, "HISS": 2.2, "r²SCAN": 1.11}, "emitted_light_eV": {"HSE06": 3.27, "DD-r²SCAN": 3.88, "HISS": 4.01, "r²SCAN": 2.59}, "its_width_at_0_K_eV": {"HSE06": 0.75, "DD-r²SCAN": 0.78, "HISS": 0.81, "r²SCAN": 0.73}, "direct_multiphonon_cross_section_at_300_K_cm²": {"HSE06": "under 1e-24", "DD-r²SCAN": "under 1e-24", "HISS": "under 1e-24", "r²SCAN": "under 1e-24"}, "in_HSE06": {"coupling_eV_per_u½Å": 0.026, "coupling_taken_at": "Sb_Al(+1)", "Sommerfeld_factor_at_300_K": 0.03}}, "agreement_between_methods": {"the_level_lies": {"in the gap's upper half": "HSE06, DD-r²SCAN, HISS and r²SCAN"}, "the_lower_barrier_on_the_curves_is": {"the electron's": "HSE06, DD-r²SCAN, HISS and r²SCAN"}, "the_electron's_capture_is": {"not inverted": "HSE06, DD-r²SCAN, HISS and r²SCAN"}, "the_hole's_capture_is": {"inverted": "HSE06, DD-r²SCAN, HISS and r²SCAN"}, "range_of_λ_among_the_hybrids_as_percent_of_its_mean": 10}, "atoms_in_HSE06": {"orbital_that_takes_the_carrier": "By Löwdin's projections at x = 0.5 and one k-point, which can make like atoms differ, it has 40% on Sb1 (mostly s), 7% on O2 (mostly p), 7% on O1 (mostly p), 7% on O5 (mostly p), 7% on O3 (mostly p) and 7% on O6 (mostly p), and 2% on the half of the atoms that is furthest from the defect.", "bonds_and_near_distances_that_change_most_Å_from_+2_to_+1": ["O6–Sb1 1.939 → 2.046", "O4–Sb1 1.939 → 2.046", "O2–Sb1 1.939 → 2.046", "O1–Sb1 1.939 → 2.046", "O5–Sb1 1.939 → 2.046", "O3–Sb1 1.939 → 2.046"], "columns": "atom | place at x = 0, in Å from the defect's middle | move to x = 1, in Å | moments at x = 0 and 1, in μB | Bader charges likewise", "nearest_atoms": ["Sb1 | 0.00 0.00 0.00 | 0.00 0.00 0.00 | 0.00 0.31 | 3.15 2.55", "O1 | -0.27 1.57 1.11 | -0.05 0.09 0.05 | 0.00 0.09 | -1.47 -1.48", "O2 | 1.49 -0.55 1.11 | 0.10 0.00 0.05 | 0.00 0.09 | -1.47 -1.48", "O3 | 0.27 -1.57 -1.11 | 0.05 -0.09 -0.05 | 0.00 0.09 | -1.47 -1.48", "O4 | 1.22 1.02 -1.11 | 0.05 0.09 -0.05 | 0.00 0.09 | -1.47 -1.48", "O5 | -1.49 0.55 -1.11 | -0.10 0.00 -0.05 | 0.00 0.09 | -1.47 -1.48", "O6 | -1.22 -1.02 1.11 | -0.05 -0.09 0.05 | 0.00 0.09 | -1.47 -1.48"]}, "curves_in_HSE06": {"columns": "x | Q in u½Å | the cell's energy in eV above its own minimum, of Sb_Al(+2) | of Sb_Al(+1). Brackets mark a point that the curve leaves out, as one charge's electrons are changing their state there or before it, and a dash one that wasn't obtained.", "points": ["-1.24 | -1.99 | 2.618 | (3.019)", "-0.93 | -1.49 | 1.416 | (1.842)", "-0.63 | -1.00 | 0.614 | (1.065)", "-0.32 | -0.51 | 0.152 | (0.625)", "0.00 | 0.00 | 0.000 | (0.494)", "0.25 | 0.40 | 0.089 | (0.594)", "0.50 | 0.80 | 0.346 | 0.333", "0.75 | 1.20 | 0.758 | 0.082", "1.00 | 1.60 | 1.311 | 0.000", "1.33 | 2.12 | 2.228 | 0.135", "1.69 | 2.71 | 3.483 | 0.592", "2.07 | 3.32 | 5.016 | 1.390", "2.48 | 3.97 | 6.872 | 2.588"]}, "host_crystal": {"primitive_cell_Å": ["-2.6844 1.5498 4.3704", "-2.6844 -1.5498 -4.3704", "0.0000 -3.0997 4.3704"], "supercell_matrix": [[-1, 1, -1], [-1, 1, 3], [3, 1, -1]], "nearest_image_Å": 13.1, "means_over_directions_in_r²SCAN": {"optical_permittivity": 4.42, "static_permittivity": 27.1, "mean_longitudinal_optical_phonon_meV": 78}, "masses_of_one_band_and_valley_in_HSE06": {"electron": {"density_of_states": 0.57, "harmonic_mean": 0.56}, "hole": {"density_of_states": 2.6, "harmonic_mean": 1.6}}}, "notes_on_the_results": {"notes_with_values_in_HSE06_unless_they_name_another_method": ["Sb_Al(+1) is never the lowest charge (a negative U), by at least 0.54 eV: +2 and 0 are equal at 4.37 eV from the valence band's edge."]}, "run_times": ["HSE06 relaxation and search for lower electronic states in our DFT code, 3 runs (160 atoms): 25 to 38 s each on one H100.", "HSE06 in our DFT code: both charges' relaxations, the points of both curves, and the searches for lower electronic states (160 atoms): 190 s on one H100.", "HSE06 relaxation of the perfect supercell, and band edges in the primitive cell, in our DFT code (160 atoms): 13 s on one H100.", "HSE06 electron–phonon couplings with the band edges in our DFT code (160 atoms): 103 s on one H100.", "DD-r²SCAN in our DFT code: both charges' relaxations, the points of both curves, and the searches for lower electronic states (160 atoms): 232 s on one H100.", "DD-r²SCAN relaxation of the perfect supercell, and band edges in the primitive cell, in our DFT code (160 atoms): 14 s on one H100.", "HISS in our DFT code: both charges' relaxations, the points of both curves, and the searches for lower electronic states (160 atoms): 240 s on one H100.", "HISS relaxation of the perfect supercell, and band edges in the primitive cell, in our DFT code (160 atoms): 25 s on one H100.", "r²SCAN in our DFT code: both charges' relaxations, the points of both curves, and the searches for lower electronic states (160 atoms): 968 s on 32 vCPUs (Intel Xeon 6975P-C).", "r²SCAN relaxation of the perfect supercell, and band edges in the primitive cell, in our DFT code (160 atoms): 40 s on 32 vCPUs (Intel Xeon)."]}